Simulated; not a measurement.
{"formula": "BaLaTe4", "space_group": "C2/m", "property": "Bader charges", "method": {"name": "r²SCAN+rVV10, with Bader's analysis of the density", "program": "our DFT code", "known_error": "In our tests on over 100 crystals, our DFT code's and VASP's mean charges of an element differed by 0.01 e in the median, and by about 0.3 e at most, in perchlorates, where our DFT code's match a calculation with all the electrons."}, "notes": ["Sites are numbered by element in the order of the structure's list, and are given only where an element's atoms differ by 0.05 e or more.", "A Bader charge is not an oxidation state: in a salt it's usually smaller, and in an alloy it also counts how the atoms share the space.", "Our own script averages the atoms' charges, and gives any maximum of the density on a bond between two like atoms of a non-metal or metalloid to those atoms.", "Electrons between the atoms, as in an electride, count as an atom's unless the density has a maximum there.", "The values leave out spin–orbit coupling."], "structure": {"cell": {"a": 16.134, "b": 6.27, "c": 10.82, "beta": 127.89}, "sites": [["Ba", "4i", 0.1022, 0, 0.3054], ["La", "4i", 0.3686, 0, 0.241], ["Te", "4i", 0.0973, 0, 0.6458], ["Te", "4i", 0.379, 0, 0.5522], ["Te", "8j", 0.1369, 0.2544, 0.0378]], "relaxed_in": "r²SCAN+rVV10", "starting_structure": "a calculated one, made by putting other elements into a structure from the Materials Project or the Crystallography Open Database and relaxing it with the learned potential PET-OMat"}, "values": {"mean_charges_e": {"Ba": 1.39, "La": 1.7, "Te": -0.77}, "charges_of_unlike_sites_e": {"Te1": -0.6, "Te2": -1.21, "Te3": -0.64}, "mean_basin_volumes_Å3": {"Ba": 28.0, "La": 22.7, "Te": 41.3}}, "ground_state": {"method": "r²SCAN+rVV10", "program": "our DFT code", "energy_above_hull_meV_per_atom": 36, "magnetic_order": "none"}, "run_times": {"this_property": ["Our DFT code, r²SCAN+rVV10 single point with Bader charges (12 atoms, 240 k-points): 29 s on 16 vCPUs (AMD EPYC)."]}}